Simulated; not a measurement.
{"formula": "Y2RhPtSi4", "space_group": "Amm2", "property": "orbital make-up of the electronic states", "method": {"name": "r²SCAN, with Löwdin's projections of the states", "program": "our DFT code", "known_error": "In our tests on 61 crystals, our DFT code and VASP agreed within 0.05 eV on a centre and 1 point on a share nine times in ten, but another choice of orbitals often changes a share by 10 to 60% of itself, and typically moves a centre by 0.1 eV, or by 0.3 for an early metal's d and 0.7 for a metal's p."}, "notes": ["Our DFT code projects the states on free atoms' orbitals, made orthogonal by Löwdin's method, and our own script averages over energy, so counts and shares are approximate.", "A shell's centre is the mean energy of the middle 80% of its filled states, over all its element's atoms, and its marks are the means around their 10% and 90% points. Its count includes its share of the bonds, so a formally empty shell has one too.", "Energies are from the Fermi level, and states are counted down to −12 eV, or −17 for Y 4d and Si 3p. A shell may have gaps between its marks, so its centre is a mean and needn't be a level. Weight in a distant band can pull a mark far out, and the centre too.", "Densities of states are of both spins, and are converged to about 5%, except beside narrow peaks and in dips. Those at the Fermi level are averaged over about 0.1 eV, so beside a steep edge they take in its tail.", "The rest of the states lies in shells that aren't named, such as most elements' outer s, or in no orbital, as between the atoms. Most metals' empty p shells aren't projected on, so their neighbours' counts and shares take in part of that weight.", "The d shell of Y is wide enough to take in part of the neighbours' states, so its weight in the filled states and at the Fermi level can be too high.", "These states are calculated without spin–orbit coupling, which would split Pt 5d."], "values": {"filled_shells": {"Y 4d": {"electrons_per_atom": 2.2, "centre_eV": -2.7, "lower_mark_eV": -8.1, "upper_mark_eV": -0.4}, "Rh 4d": {"electrons_per_atom": 8.4, "centre_eV": -3.46, "lower_mark_eV": -5.7, "upper_mark_eV": -1.4}, "Pt 5d": {"electrons_per_atom": 8.9, "centre_eV": -4.81, "lower_mark_eV": -6.9, "upper_mark_eV": -2.6}, "Si 3p": {"electrons_per_atom": 2.9, "centre_eV": -3.85, "lower_mark_eV": -7.7, "upper_mark_eV": -0.9}}, "states_at_the_fermi_level_per_eV_per_atom": 0.32, "mean_states_per_eV_per_atom_in_ranges_from_the_fermi_level": {"−1.5 to 0 eV": 0.48, "−0.3 to 0 eV": 0.37, "0 to 0.3 eV": 0.32, "0 to 1.5 eV": 0.28}, "shares_at_the_fermi_level_percent": {"Y 4d": 35, "Si 3p": 33, "Rh 4d": 11, "Pt 5d": 6, "the rest": 16}, "states_at_the_fermi_level_per_eV_per_atom_of_its_element": {"Y 4d": 0.45, "Rh 4d": 0.28, "Pt 5d": 0.16, "Si 3p": 0.21}}, "structure": {"cell": {"a": 4.152, "b": 4.122, "c": 16.703}, "sites": [["Y", "2a", 0, 0, 0], ["Y", "2b", 0.5, 0, 0.2091], ["Rh", "2a", 0, 0, 0.7829], ["Pt", "2b", 0.5, 0, 0.4303], ["Si", "2a", 0, 0, 0.354], ["Si", "2a", 0, 0, 0.6431], ["Si", "2b", 0.5, 0, 0.5711], ["Si", "2b", 0.5, 0, 0.8524]], "relaxed_in": "r²SCAN", "starting_structure": "a calculated one from the Open Quantum Materials Database"}, "ground_state": {"method": "r²SCAN", "program": "our DFT code", "energy_above_hull_meV_per_atom": 26, "magnetic_order": "none"}, "notes_on_the_results": {"notes": ["Within 1.5 eV of the Fermi level the density of states, per eV and atom and averaged over about 0.1 eV, is highest (0.57) at −1.00 eV. Within 1.5 eV of the Fermi level it is lowest (0.23) at +0.85 eV."]}, "run_times": {"this_property": ["Our DFT code, r²SCAN single point with density of states (8 atoms, 9×9×9 k-mesh, 16×16×16 k-mesh for the density of states): 48 s on 16 vCPUs (AMD EPYC)."]}}